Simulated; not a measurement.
{"formula": "Hf6O", "space_group": "R-3", "property": "plasma frequency and Fermi velocity", "method": {"name": "r²SCAN", "program": "The DFT code and BoltzTraP2 26.3.1", "known_error": "In our tests on 28 metals, its plasma frequencies missed the measured ones by 13% in the median and were mostly too high, most of all in the magnets Fe and FeSn, at 1.7 and 2.6 times the measured."}, "notes": ["BoltzTraP2 interpolated the bands from 825 irreducible k-points. The sums over the Fermi surface are at 300 K, without spin–orbit coupling. The plasma frequency is Drude's, unscreened. All electrons are taken to have one mean free path λ, which isn't calculated. Correlations that make electrons heavier are left out."], "values": {"plasma_frequency_eV": 2.17, "rms_fermi_velocity_1e5_m_per_s": 3.81, "resistivity_times_mean_free_path_1e-16_ohm_m2": 40.6, "lowest_plasma_frequency_eV": 2.02, "highest_plasma_frequency_eV": 2.45, "resistivity_times_mean_free_path_along_best_axis_1e-16_ohm_m2": 31.0, "resistivity_times_mean_free_path_along_worst_axis_1e-16_ohm_m2": 48.1}, "structure": {"cell": {"a": 5.551, "c": 15.281}, "sites": [["Hf", "18f", -0.0003, 0.3311, 0.9137], ["O", "3a", 0, 0, 0]], "relaxed_in": "r²SCAN", "starting_structure": "a calculated one from the Open Quantum Materials Database"}, "ground_state": {"method": "r²SCAN", "program": "dft", "energy_above_hull_meV_per_atom": 0, "magnetic_order": "none"}, "notes_on_the_results": {"notes": ["The plasma frequency is 2.02 eV in the ab plane and 2.45 along c, with a root mean square of 2.17.", "The resistivity times λ is 48.1 × 10⁻¹⁶ Ω m² in the ab plane and 31.0 along c, with a harmonic mean of 40.6."]}, "run_times": {"this_property": ["r²SCAN single point with band energies (7 atoms, 7×7×7 k-mesh, bands at 112 k-points): 23 s on 4 vCPUs (Intel Xeon).", "r²SCAN single point with band energies, 4 runs (7 atoms, 7×7×7 k-mesh): from 11 s (bands at 320 k-points) to 19 s (bands at 825 k-points) on 16 vCPUs (AMD EPYC), summing to 55 s.", "BoltzTraP2, band interpolation and Boltzmann transport, 3 runs (7 atoms, 4 bands): from 3 s (112 irreducible k-points) to 4 s (825 irreducible k-points) on 4 vCPUs (AMD EPYC), summing to 10 s.", "Together these used 17 vCPU-minutes."]}}